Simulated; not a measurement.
{"formula": "RbScVCl6", "space_group": "P-31c", "property": "orbital make-up of the electronic states", "method": {"name": "r²SCAN+U+rVV10 (U = 1 eV on V), with Löwdin's projections of the states", "program": "our DFT code", "known_error": "In our tests on eleven compounds of Cr to Ni, VASP's U, which acts on other orbitals than our DFT code's, gave the d states 1 to 9 points more of the valence edge, in one made the lowest empty state another band's, and moved the d states' centre up by up to 0.4 eV and the anion's p down by up to 0.6 in the five where those were compared, while another choice of orbitals often changes a share by 10 to 60% of itself."}, "notes": ["Our DFT code projects the states on free atoms' orbitals, made orthogonal by Löwdin's method, and our own script averages over energy, so counts and shares are approximate.", "A shell's centre is the mean energy of the middle 80% of its filled states, over all its element's atoms, and its marks are the means around their 10% and 90% points. Its count includes its share of the bonds, so a formally empty shell has one too.", "Energies are from the valence-band top, and states are counted down to −17 eV. A shell may have gaps between its marks, so its centre is a mean and needn't be a level. Weight in a distant band can pull a mark far out, and the centre too.", "The U lowers the filled states of the shell that it acts on and raises the empty ones, so these figures depend on its size.", "The shares of the highest filled and the lowest empty state are means over any states that are degenerate with them. Those within 0.3 eV can differ, since a flatter band nearby can outweigh that state.", "The rest of the states lies in shells that aren't named, such as most elements' outer s, or in no orbital, as between the atoms. Most metals' empty p shells aren't projected on, so their neighbours' counts and shares take in part of that weight.", "The d shell of Sc is wide enough to take in part of the neighbours' states, so its weight in the filled states can be too high.", "These states are calculated without spin–orbit coupling, which would split Rb 4p.", "The remaining notes are on the crystal's structure and ground state.", "In our tests on five chlorides and bromides, the gap in r²SCAN with a U was up to 1.5 eV too narrow.", "r²SCAN+U+rVV10 can choose the wrong magnetic order, or give one to a crystal that really has none."], "caution": "The crystal's structure or ground state is in some doubt; see the notes after the results.", "values": {"filled_shells": {"Rb 4p": {"electrons_per_atom": 6.0, "centre_eV": -10.52, "lower_mark_eV": -10.6, "upper_mark_eV": -10.5}, "Sc 3d": {"electrons_per_atom": 1.5, "centre_eV": null, "lower_mark_eV": null, "upper_mark_eV": -3.1}, "V 3d": {"electrons_per_atom": 3.6, "centre_eV": -0.85, "lower_mark_eV": -4.3, "upper_mark_eV": 0.0}, "Cl 3p": {"electrons_per_atom": 5.5, "centre_eV": -3.59, "lower_mark_eV": -4.8, "upper_mark_eV": -2.6}}, "shares_within_0.3_eV_of_the_valence_band_top_percent": {"V 3d": 87, "Cl 3p": 11, "Sc 3d": 1, "the rest": 1}, "shares_within_0.3_eV_of_the_conduction_band_bottom_percent": {"Sc 3d": 86, "Cl 3p": 8, "V 3d": 2, "the rest": 4}, "shares_of_the_highest_filled_state_percent": {"V 3d": 85, "Cl 3p": 13, "Sc 3d": 1, "the rest": 1}, "shares_of_the_lowest_empty_state_percent": {"Sc 3d": 85, "Cl 3p": 7, "V 3d": 3, "the rest": 5}, "other_spins_edge_below_the_valence_band_top_eV": 2.4, "other_spins_edge_above_the_conduction_band_bottom_eV": 0.0, "top_and_bottom_have_opposite_spins": true}, "structure": {"cell": {"a": 6.41, "c": 14.643}, "sites": [["Rb", "2b", 0, 0, 0], ["Sc", "2c", "1/3", "2/3", 0.25], ["V", "2d", "2/3", "1/3", 0.25], ["Cl", "12i", -0.0002, 0.364, 0.6527]], "relaxed_in": "r²SCAN+U+rVV10 (U = 1 eV on V)", "starting_structure": "a calculated one from the Alexandria database"}, "ground_state": {"method": "r²SCAN+U+rVV10", "program": "our DFT code", "energy_above_hull_meV_per_atom": 23, "magnetic_order": "ferromagnetic", "kind_of_order_is_decided_in_this_method": false}, "notes_on_the_results": {"notes": ["Part of Sc 3d lies far down, among the s bands, which pull its lower mark down to −12.8 eV, and can pull its centre too, which comes out at −4.65 eV, so neither is given as a value.", "The highest energy at which Rb 4p holds most of the states is −10.45 eV, and the next band begins 5.15 eV above that.", "The remaining notes are on the crystal's structure and ground state.", "The magnetic order is undecided, since the lowest states are too close to rank with confidence."]}, "run_times": {"this_property": ["Our DFT code, r²SCAN+U+rVV10 single point with density of states (18 atoms, 75 k-points, 400-point k-mesh for the density of states, spin-polarised): 83 s on 16 vCPUs (Intel Xeon)."]}}